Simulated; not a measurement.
{"formula": "Zr3Mn8In", "space_group": "P3m1", "property": "plasma frequency and Fermi velocity", "method": {"name": "r²SCAN", "program": "The DFT code and BoltzTraP2 26.3.1", "known_error": "In our tests on 28 metals, its plasma frequencies missed the measured ones by 13% in the median and were mostly too high, most of all in the magnets Fe and FeSn, at 1.7 and 2.6 times the measured."}, "notes": ["BoltzTraP2 interpolated the bands from 392 irreducible k-points. The sums over the Fermi surface are at 300 K, without spin–orbit coupling, averaged over magnetic domains. The plasma frequency is Drude's, unscreened. All electrons are taken to have one mean free path λ, which isn't calculated. Correlations that make electrons heavier are left out.", "These are the figures of the magnetic order that is given, and can change much with that order.", "The remaining notes are on the crystal's structure and ground state.", "A non-collinear magnetic order, of which none was calculated, may be lower.", "r²SCAN can give a metal moments that are too large, or that the real one lacks, and can choose the wrong order.", "r²SCAN's large moments on Mn made several metals' volumes over 5% too large in our tests."], "caution": "The crystal's structure or ground state is in some doubt; see the notes after the results.", "structure": {"cell": {"a": 5.235, "c": 8.35}, "sites": [["Zr", "1a", 0, 0, 0], ["Zr", "1a", 0, 0, 0.3575], ["Zr", "1b", "1/3", "2/3", 0.505], ["Mn", "1c", "2/3", "1/3", 0.4296], ["Mn", "1c", "2/3", "1/3", 0.9325], ["Mn", "3d", 0.4966, 0.5034, 0.186], ["Mn", "3d", 0.8376, 0.1624, 0.6796], ["In", "1b", "1/3", "2/3", 0.8729]], "relaxed_in": "r²SCAN", "starting_structure": "a calculated one, made by putting other elements into a structure from the Materials Project or the Crystallography Open Database and relaxing it with the learned potential PET-OMat"}, "values": {"plasma_frequency_eV": 1.16, "rms_fermi_velocity_1e5_m_per_s": 1.13, "resistivity_times_mean_free_path_1e-16_ohm_m2": 45.2, "lowest_plasma_frequency_eV": 1.12, "highest_plasma_frequency_eV": 1.25, "resistivity_times_mean_free_path_along_best_axis_1e-16_ohm_m2": 39.6, "resistivity_times_mean_free_path_along_worst_axis_1e-16_ohm_m2": 48.6}, "ground_state": {"method": "r²SCAN", "program": "dft", "energy_above_hull_meV_per_atom": 14, "magnetic_order": "antiferromagnetic"}, "notes_on_the_results": {"notes": ["The plasma frequency is 1.12 eV in the ab plane and 1.25 along c, with a root mean square of 1.16. On their own k-mesh, these sums have 0.67 states per eV and atom at the Fermi level.", "The resistivity times λ is 48.6 × 10⁻¹⁶ Ω m² in the ab plane and 39.6 along c, with a harmonic mean of 45.2.", "The remaining notes are on the crystal's structure and ground state.", "In its magnetic order, a distortion strains the crystal by up to 1.2% and shifts atoms by up to 0.08 Å, which is averaged out in the structure that is given."]}, "run_times": {"this_property": ["r²SCAN single point with band energies, 8 runs (24 atoms, 216 k-points, spin-polarised): from 89 s (bands at 60 k-points) to 3.4 min (bands at 160 k-points) on 16 vCPUs (AMD EPYC), summing to 23 min.", "BoltzTraP2, band interpolation and Boltzmann transport, 3 runs (24 atoms, 26 bands): from 4 s (60 irreducible k-points) to 6 s (392 irreducible k-points) on 4 vCPUs (AMD EPYC), summing to 14 s.", "Together these used 6.2 vCPU-hours."]}}